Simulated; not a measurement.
{"formula": "Eu2CdAs2", "space_group": "Cmc2_1", "property": "surface energy and work function", "of": {"face": "(1 0 0)", "termination": "Eu2CdAs2, with Eu2CdAs2 at 2.19 Å beneath it as cut"}, "method": {"name": "r²SCAN+rVV10 on a slab", "program": "dft", "known_error": "In our r²SCAN tests on four faces of Fe and Ni, work functions were 0.25 to 1.0 eV too low, and Fe's mean surface energy matched measurement; other magnets' are untested."}, "notes": ["The slab was started in the crystal's magnetic order, and no other was tried at the face.", "The surface stress is rough: in our test on one face of a metal, it went from 0.8 to 1.9 N/m with the mesh and the thickness.", "The moments are sizes, for each element's outermost atoms, however deep those lie. Each is within a sphere whose radius is about 0.4 of its atom's shortest bond, so a change in that bond at the face changes the value by that alone.", "The cut breaks 13.2 Eu–As (3.03 to 3.18 Å), 6.6 Eu–Cd (3.32 to 3.48 Å) and 3.3 Cd–As (2.67 Å) bonds per nm², for the two new faces together.", "The slab is bare and stoichiometric. A learned potential (PET-OMat) chose its cut and starting positions, from which r²SCAN+rVV10 relaxed it. A reconstruction may have been missed, and no other thickness was tried.", "The remaining notes are on the crystal's structure and ground state.", "r²SCAN can make the volume of a compound of divalent Eu 5% too small."], "caution": "The crystal's structure or ground state is in some doubt; see the notes after the results.", "structure": {"cell": {"a": 4.386, "b": 16.641, "c": 7.298}, "sites": [["Eu", "4a", 0, 0.0332, 0], ["Eu", "4a", 0, 0.2008, 0.341], ["Cd", "4a", 0, 0.4016, 0.1616], ["As", "4a", 0, 0.1787, 0.7628], ["As", "4a", 0, 0.4361, 0.7906]], "relaxed_in": "r²SCAN+rVV10", "starting_structure": "a measured one from the Crystallography Open Database", "slab": {"atoms": 50, "thickness_A": 11.0, "surface_cell": {"a": 7.3, "b": 16.64, "gamma": 90.0}}}, "values": {"surface_energy_J_per_m2": 1.14, "work_function_eV": 3.5, "tensile_surface_stress_averaged_over_directions_N_per_m": 0.3, "outer_atoms_move_out_from_slab_middle_A": {"Eu": {"least": -0.16, "greatest": -0.03}, "Cd": -0.01, "As": {"least": -0.09, "greatest": 0.16}}, "moment_within_spheres_of_topmost_atoms_μB": {"Eu": 6.87}, "their_moment_within_spheres_in_the_crystal_μB": {"Eu": 6.83}}, "ground_state": {"method": "r²SCAN+rVV10", "program": "dft", "energy_above_hull_meV_per_atom": 0, "magnetic_order": "ferromagnetic"}, "notes_on_the_results": {"notes": ["The remaining notes are on the crystal's structure and ground state.", "Its volume ends 5% smaller than in the measured structure from which it began, which is beyond the usual error.", "r²SCAN puts europium's filled 4f states too high, which often closes a gap, and then makes its magnetic order unreliable. In that functional the crystal's electrons nearly fill whole bands, so the real one may well be a semiconductor.", "r²SCAN+rVV10 can choose the wrong magnetic order in a metal."]}, "run_times": {"this_property": ["The learned potential PET-OMat, first guess at the structure, which DFT may not use (10 atoms): 13 s on 4 vCPUs (AMD EPYC).", "The learned potential PET-OMat, screening and relaxations of candidate slabs, 3 runs (at most 96 atoms): from 24 s (1 face) to 2.6 min (13 faces) on 16 vCPUs, summing to 3.9 min.", "r²SCAN+rVV10 relaxation in a fixed cell, 4 runs (spin-polarised, cell with vacuum): from 2.2 min (50 atoms, 15 k-points, 5 steps) to 19 min (40 atoms, 25 k-points, 8 steps) on 16 vCPUs, summing to 28 min.", "r²SCAN+rVV10 single point, 8 runs (spin-polarised): from 57 s (10 atoms, 819 k-points) to 5.8 min (20 atoms, 441 k-points) on 16 vCPUs, summing to 24 min.", "Together these used 15 vCPU-hours.", "These runs were for 4 cuts of its faces together."]}}